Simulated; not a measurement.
{"formula": "Cs3NaSc2Cl9", "space_group": "P-3m1", "property": "band gap", "method": {"name": "HSE06, without phonons or spin–orbit coupling", "program": "dft", "known_error": "In our tests HSE06 and r²SCAN disagreed on which magnets are half-metals, as on Co₂MnSi and Co₂FeSi, and we have no test of one spin's gap against measurement."}, "notes": ["HSE06 exaggerates a metal's splitting of the spins, and can make a half-metal of one that really has no such gap, or no moments.", "The calculation keeps the crystal's symmetry, so it could miss a gap that needs orbitals or charges to order, or atoms to pair.", "The remaining notes are on the crystal's structure and ground state.", "Without a U, r²SCAN+rVV10 can turn an insulating oxide or halide with moments into a metal.", "r²SCAN+rVV10 can give a metal moments that are too large, or that the real one lacks, and can choose the wrong order."], "caution": "The crystal's structure or ground state is in some doubt; see the notes after the results.", "values": {"band_gap_eV": 0.0, "gap_of_one_spin_eV": 5.8, "sizes_of_the_largest_moments_within_atomic_spheres_μB": {"Sc": 0.33}}, "structure": {"cell": {"a": 7.339, "c": 8.959}, "sites": [["Cs", "1a", 0, 0, 0], ["Cs", "2d", "1/3", "2/3", 0.3429], ["Na", "1b", 0, 0, 0.5], ["Sc", "2d", "1/3", "2/3", 0.835], ["Cl", "3e", 0.5, 0, 0], ["Cl", "6i", 0.1715, 0.8285, 0.6791]], "relaxed_in": "r²SCAN+rVV10", "starting_structure": "a calculated one from the Alexandria database"}, "ground_state": {"method": "r²SCAN+rVV10", "program": "dft", "energy_above_hull_meV_per_atom": 17, "band_gap_eV": 0.0, "magnetic_order": "ferromagnetic", "kind_of_order_is_decided_in_this_method": false}, "notes_on_the_results": {"notes": ["The valence and conduction bands overlap, by at least 0.03 eV.", "It is a half-metal in HSE06: the minority spin has a gap of 5.80 eV, with the Fermi level about 5.0 eV above the gap's lower edge.", "In r²SCAN+rVV10 it is a half-metal too.", "The remaining notes are on the crystal's structure and ground state.", "The magnetic order is undecided, since the lowest states are too close to rank with confidence.", "The Sc ions lie on a symmetry axis and, by a rough count from the net moment, may have their d level partly filled, and no run started from a Jahn–Teller distortion that alternates from ion to ion. So r²SCAN+rVV10 could have missed a gap that needs such a distortion, or an order of the orbitals or charges."]}, "run_times": {"this_property": ["HSE06 single point with band energies (15 atoms, 36 k-points, bands at 5 k-points, spin-polarised): 76 s on 16 vCPUs (Intel Xeon)."]}}